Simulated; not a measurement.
{"formula": "W2Co3Rh3", "space_group": "Amm2", "property": "altermagnetism and spin splitting", "method": {"name": "r²SCAN", "program": "dft", "known_error": "Its classing of a given order agreed with a second analysis for all 137 antiferromagnets in our tests, so it is as sure as the calculated order and structure."}, "notes": ["The values leave out spin–orbit coupling.", "The remaining notes are on the crystal's structure and ground state.", "r²SCAN puts the magnetic metals Cr, Fe and Co too low in energy beside many of their compounds, so one that has been made can seem unstable, most of all where that element is among its competing phases.", "r²SCAN can give a metal moments that are too large, or that the real one lacks, and can choose the wrong order."], "values": {"is_altermagnet": false, "largest_spin_moment_within_a_sphere_μB": 1.48}, "structure": {"cell": {"a": 4.27, "b": 5.331, "c": 9.126}, "sites": [["W", "2a", 0, 0, 0], ["W", "2b", 0.5, 0, 0.3356], ["Co", "2a", 0, 0, 0.4964], ["Co", "4e", 0.5, 0.2457, 0.5784], ["Rh", "2b", 0.5, 0, 0.8312], ["Rh", "4d", 0, 0.2487, 0.7419]], "relaxed_in": "r²SCAN", "starting_structure": "a calculated one from the Open Quantum Materials Database"}, "ground_state": {"method": "r²SCAN", "program": "dft", "energy_above_hull_meV_per_atom": 83, "magnetic_order": "antiferromagnetic"}, "notes_on_the_results": {"notes": ["In the calculated order, spins are parallel out to 4.27 Å, and opposed in all of the Co2–Co2 pairs at 4.56 Å and in all of the Co1–Co2 pairs at 4.58 Å. An element's sites are numbered as they come in the structure. The real crystal's pattern can be another.", "It isn't an altermagnet, since a translation takes one spin's atoms to the other's, which makes the two spins' bands the same at every k-point. None of the orders that were searched is one."]}}